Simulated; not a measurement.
{"material": "A monolayer of SnSe, of SnS's type, at +4% strain along y (with x held)", "series": ["A monolayer of SnSe: the strain along y (with x held) changes"], "method": "Plane-wave PAW DFT in VASP, with static nuclei and a dipole correction, for a free-standing layer. It's relaxed in r²SCAN+rVV10 at 500 eV and 10×10 k-points, and everything is relaxed again in each of r²SCAN, PBEsol and LDA. In PBEsol and LDA, in which some of its forms have small gaps, the energies of its path and forms are instead from single points on those structures, with 20×20 k-points. The strain is from each method's own relaxed lattice (positive is tensile), and is held. No larger cell was tried, so an antipolar or other form could lie lower. HSE06 gives single points on the r²SCAN+rVV10 structures, at 350 eV and 8×8 k-points. Levels are generalised Kohn–Sham ones, on the mesh and the lines of symmetry, or for HSE06 on its mesh and at the main method's edges and valleys. Spin–orbit coupling is left out unless it's named, and starts with spin were tried in r²SCAN+rVV10. The layer's type of structure is assumed, and it may never have been made in that form. The polar form is tested by shaking it and relaxing it again without symmetry, in one cell. A reversal is the same in every cell, on the polar form's lattice. Its path is a climbing-image elastic band without symmetry, by way of the lowest of several forms that lie midway between the polarities. Any other of those that lies under that band's top gets a band too, and the lowest top, to within 1%, is the barrier. It's tested for a lower way beside it, by its curvatures or, if it's a midway form, by a shake. HSE06's barrier is only the highest of its energies at the summits and wells of r²SCAN+rVV10's path, and not its own saddle's. Real layers switch by nuclei and moving walls, so the barrier gives no coercive field or Curie temperature. The FFT grids are set by hand, so that compared runs share them, and VASP warns wherever one is under its accurate size.", "definitions": "The layer has two puckered planes, in a rectangular cell of 4 atoms. Its polar shift is the metals' along x (armchair), against the chalcogens that they face across the layer. The polarisation is the dipole per area, from Berry phases on the straight way from no shift, and the effective charge is a metal's share of that dipole over the shift. The barrier is the top of the path over the polar form, with that form's lattice held.", "known_errors": ["Against measurements, r²SCAN+rVV10's mean absolute error, as a share of their mean, is 0.4% for lattice constants (16 values; 8% in changes between like cases, with 15 of 16 the right way; mark met); 21% for polar displacements in the types of NbOI₂ and CuInP₂S₆ (8 values, mostly too low; 33% in changes between like cases, with 5 of 5 the right way; mark missed); 5% for the metals' pairing in NbOI₂'s type (3 values, mostly too high; 16% in changes between like cases, with 3 of 3 the right way; mark met); and it's right on whether one cell is polar, antipolar or centred for 17 of 17 compounds (mark met). The marks are our own, and were set beforehand. Nearly all those measurements are of bulk crystals, and some at room temperature. They don't include the lattices of SnS, SnSe, GeS or GeSe, on which the methods differ far more.", "Polarisations and barriers weren't checked against measurements. In an early sample of these monolayers, r²SCAN+rVV10's barriers differ from the RPA's by 4.6% (4 cases, mostly above, and 8% at worst). A barrier depends steeply on the lattice. Repeats with other shakes and four times the search found no lower form, and moved the relaxed barriers by up to 0.2 meV a cell in SnS, GeSe and In₂Se₃, and 2.5 meV (0.9%) in CuInP₂S₆.", "In an early sample, Quantum ESPRESSO differs from VASP by 0.1% (2 cases, mostly below, and 0.8% at worst) in the polarisation, and 3.0% (2 cases, and 47% at worst) in the barrier. Each such percentage is the sum of the differences' sizes over the sum of the values'. A later case can differ by more than the sample's worst.", "Band edges and gaps weren't checked against measurements. These methods' gaps, HSE06's included, are usually under a free layer's quasiparticle gap."], "doubts": ["Some of these results are doubtful; see the notes after them."], "verdict": {"r²SCAN+rVV10": "The polar form is a local minimum.", "r²SCAN": "The polar form is a local minimum.", "PBEsol": "The polar form is unstable. When shaken it falls by 15.5 meV a cell, to a form whose shift is 0.00 Å along x and 0.24 Å along y. So no barrier is given.", "LDA": "The polar form is unstable. When shaken it falls by 14.4 meV a cell, to a form whose shift is 0.00 Å along x and 0.23 Å along y. So no barrier is given.", "methods_agree_on_whether_it_has_a_stable_polar_form": "no", "lower_forms": "Another form, listed below or met on the path of reversal, lies under it by at least 16 meV a cell in PBEsol and 14 meV a cell in LDA."}, "form_relaxed_from_a_polar_start": {"r²SCAN+rVV10": {"lattice_A": [4.481, 4.343], "thickness_A": 2.85, "polar_shift_A": 0.399}, "r²SCAN": {"lattice_A": [4.609, 4.324], "thickness_A": 2.87, "polar_shift_A": 0.479}, "PBEsol": {"lattice_A": [4.236, 4.407], "thickness_A": 2.68, "polar_shift_A": 0.133}, "LDA": {"lattice_A": [4.197, 4.366], "thickness_A": 2.67, "polar_shift_A": 0.12}, "r²SCAN+rVV10_bonds_A": ["Sn: 1 Se at 2.69, 2 Se at 2.85, 2 Se at 3.42"], "tension_along_x_and_y_N_per_m": {"r²SCAN+rVV10": [0.67, 1.47], "r²SCAN": [0.61, 1.36], "PBEsol": [0.83, 1.81], "LDA": [0.95, 1.96]}, "polarisation_pC_per_m": {"r²SCAN+rVV10": 293.0, "r²SCAN": 329.0, "PBEsol": 112.0, "LDA": 106.0, "HSE06": 289.0}, "effective_charge_e": {"r²SCAN+rVV10": 4.5, "r²SCAN": 4.3, "PBEsol": 4.9, "LDA": 5.0, "HSE06": 4.4}, "gap_eV": {"r²SCAN+rVV10": 1.495, "r²SCAN": 1.636, "PBEsol": 0.546, "PBEsol with spin–orbit coupling": 0.506, "LDA": 0.487, "HSE06": 1.745}, "valence_and_conduction_edges_against_the_vacuum_above_eV": {"r²SCAN+rVV10": [-4.903, -3.408], "r²SCAN": [-4.977, -3.341], "PBEsol": [-4.323, -3.777], "PBEsol with spin–orbit coupling": [-4.309, -3.803], "LDA": [-4.444, -3.957], "HSE06": [-5.026, -3.28]}, "their_places": {"r²SCAN+rVV10": ["0.78 of the way from Γ to X", "0.80 of the way from Γ to X"], "PBEsol with spin–orbit coupling": ["0.83 of the way from Γ to Y", "0.80 of the way from Γ to X"], "HSE06": ["0.78 of the way from Γ to X", "0.80 of the way from Γ to X"]}}, "other_forms'_energies_on_that_lattice_meV_per_cell": {"with no polar shift": {"r²SCAN+rVV10": 91.22, "r²SCAN": 167.64, "PBEsol": 1.04, "LDA": 0.73, "HSE06": 79.71}, "with the shift turned along y": {"r²SCAN+rVV10": 44.31, "r²SCAN": 111.49, "PBEsol": -15.52, "LDA": -14.41}, "with the cell's two metals shifted opposite ways": {"r²SCAN+rVV10": 65.2, "r²SCAN": 84.51, "PBEsol": "relaxes to no shift", "LDA": "relaxes to no shift"}, "relaxed from a start with the two planes slid opposite ways, and the metals close together between the chalcogens": {"r²SCAN+rVV10": 263.01, "r²SCAN": 204.18, "PBEsol": 379.04, "LDA": 397.64}}, "reversal_with_the_lattice_held": {"barrier_meV_per_cell": {"r²SCAN+rVV10": 45.36, "r²SCAN": 107.2, "HSE06": 41.58}, "methods_agree_that_the_top_is_above_the_polar_form": "yes", "route": {"r²SCAN+rVV10": "By the form with the shift turned along y, with a top on each side of that.", "r²SCAN": "By the form with the cell's two metals shifted opposite ways, with a top on each side of that."}, "r²SCAN+rVV10_path": {"note": "The second half is the first one's image.", "distance_over_all_atoms_A": [0.0, 0.11, 0.24, 0.34, 0.47, 0.56], "energy_meV_per_cell": [0.0, 9.8, 31.4, 42.9, 45.4, 44.3], "polar_shift_A": [0.4, 0.34, 0.26, 0.18, 0.09, 0.0], "bonds_at_the_top_A": ["Sn: 1 Se at 2.67, 1 Se at 2.84, 1 Se at 3.00, 1 Se at 3.28, 1 Se at 3.42", "Sn: 1 Se at 2.68, 1 Se at 2.85, 1 Se at 2.96, 1 Se at 3.32, 1 Se at 3.41"], "largest_force_left_at_the_top_eV_per_A": 0.017}}, "r²SCAN+rVV10_structure_relaxed_from_a_polar_start": {"cell_A": [[4.4813, 0.0, 0.0], [0.0, 4.3428, 0.0], [0.0, 0.0, 17.0]], "fractional_positions": {"Sn": "0.0899 0.0000 0.5839; 0.5899 0.5000 0.4161", "Se": "0.5008 0.5000 0.5723; 0.0008 0.0000 0.4277"}}, "notes_on_the_results": {"doubts": ["In PBEsol the form with slid planes has little or no gap, so its energy depends more on the k-mesh."]}, "run_times": ["r²SCAN+rVV10 relaxation in VASP, 9 runs (4 atoms): 336 to 749 s each on 16 vCPUs (AMD EPYC, Intel Xeon).", "r²SCAN+rVV10 single point and bands in VASP (4 atoms): 173 s on 32 vCPUs (AMD EPYC).", "r²SCAN+rVV10 elastic band in VASP (4 atoms): 1,397 s on 32 vCPUs (AMD EPYC).", "r²SCAN+rVV10 Berry phases in VASP (4 atoms): 920 s on 32 vCPUs (AMD EPYC).", "r²SCAN relaxation in VASP, 8 runs (4 atoms): 200 to 1,028 s each on 16 vCPUs (AMD EPYC, Intel Xeon).", "r²SCAN single point and bands in VASP (4 atoms): 98 s on 32 vCPUs (Intel Xeon).", "r²SCAN elastic band in VASP (4 atoms): 2,264 s on 32 vCPUs (AMD EPYC).", "r²SCAN Berry phases in VASP (4 atoms): 319 s on 32 vCPUs (AMD EPYC).", "PBEsol relaxation in VASP, 6 runs (4 atoms): 104 to 405 s each on 8 vCPUs (AMD EPYC, Intel Xeon).", "PBEsol single point and bands in VASP (4 atoms): 92 s on 16 vCPUs (AMD EPYC).", "PBEsol single point and bands with spin–orbit coupling in VASP (4 atoms): 191 s on 32 vCPUs (AMD EPYC).", "PBEsol relaxation in VASP (4 atoms): 580 s on 16 vCPUs (AMD EPYC).", "PBEsol Berry phases in VASP (4 atoms): 249 s on 16 vCPUs (AMD EPYC).", "PBEsol single points in VASP, 5 runs (4 atoms): 90 to 116 s each on 16 vCPUs (AMD EPYC, Intel Xeon).", "PBEsol single points in VASP (4 atoms): 53 s on 32 vCPUs (Intel Xeon).", "LDA relaxation in VASP, 6 runs (4 atoms): 53 to 403 s each on 8 vCPUs (AMD EPYC, Intel Xeon).", "LDA single point and bands in VASP (4 atoms): 146 s on 16 vCPUs (Intel Xeon).", "LDA relaxation in VASP (4 atoms): 738 s on 16 vCPUs (AMD EPYC).", "LDA Berry phases in VASP (4 atoms): 230 s on 16 vCPUs (AMD EPYC).", "LDA single points in VASP, 5 runs (4 atoms): 83 to 94 s each on 16 vCPUs (AMD EPYC).", "LDA single points in VASP (4 atoms): 70 s on 32 vCPUs (Intel Xeon).", "HSE06 single point in VASP, 4 runs (4 atoms): 596 to 983 s each on 32 vCPUs (AMD EPYC, Intel Xeon).", "r²SCAN+rVV10 single points with spin in VASP, 2 runs (4 atoms): 485 to 575 s each on 16 vCPUs (AMD EPYC).", "HSE06 Berry phases in VASP (4 atoms): 1,479 s on 16 vCPUs (AMD EPYC)."]}